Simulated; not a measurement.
{"formula": "ZnAl2GeN4", "space_group": "I-42m", "property": "quasiparticle band gap", "method": {"name": "G₀W₀ from r²SCAN with the DFT code's correction for the incomplete basis and the self-energy's off-diagonal terms, without phonons or spin–orbit coupling, but for the values that name the coupling", "program": "The DFT code, with the basis correction and the off-diagonal terms from", "known_error": "In our tests on 8 compounds of Zn, G₀W₀ from r²SCAN with the basis correction and the self-energy's diagonal alone missed 4 measured band gaps by 0.3 eV on average (by 11% in the median) and by 0.6 at worst, and was too wide in 3 and too narrow in 1. It lay from 0.13 eV below to 1.20 eV above the 4 measured optical gaps, which excitons can lower, and differed from them by 18% in the median. Spin–orbit coupling was included in those tests. This record also has the off-diagonal terms, which usually narrow the gaps of Zn's oxides. With them and with spin–orbit coupling, in 3 compounds of Zn, G₀W₀ from r²SCAN missed 3 measured band gaps by 0.2 eV on average (by 9% in the median) and by 0.3 at worst, and was too wide in 2 and too narrow in 1."}, "notes": ["For the gap with spin–orbit coupling, each band edge is moved as the coupling moves it in r²SCAN.", "Excitons absorb light below this gap: by some tens of meV in a covalent semiconductor, by up to several tenths of an eV in an oxide, and by 1 to 4 eV where molecular ions or separate groups, such as NO₂⁻ or VO₄³⁻, hold them.", "Coordinates of k are in the reciprocal axes of the conventional cell."], "caution": "Some of these results are doubtful; see the notes after them.", "structure": {"cell": {"a": 4.462, "c": 8.725}, "sites": [["Zn", "2a", 0, 0, 0], ["Al", "4d", 0, 0.5, 0.25], ["Ge", "2b", 0, 0, 0.5], ["N", "8i", 0.2334, 0.2334, 0.3693]], "relaxed_in": "r²SCAN", "starting_structure": "a calculated one from the Alexandria database"}, "values": {"band_gap_eV": 4.74, "gap_type": "direct, or nearly so", "valence_top_at": "Γ", "conduction_bottom_at": "Γ", "least_direct_gap_eV": 4.74, "numerical_error_eV": 0.25, "quasiparticle_weight_at_valence_top": 0.79, "quasiparticle_weight_at_conduction_bottom": 0.82, "gap_between_the_same_states_in_r²SCAN_eV": 3.37, "gap_between_the_same_states_with_bare_exchange_eV": 11.6, "band_gap_with_spin_orbit_eV": 4.74, "least_direct_gap_with_spin_orbit_eV": 4.74}, "ground_state": {"method": "r²SCAN", "program": "dft", "energy_above_hull_meV_per_atom": 9, "band_gap_eV": 3.37, "magnetic_order": "none"}, "notes_on_the_results": {"notes": ["Other k-points, in another valley or along a flat band, lie so near an edge in energy that whether the gap is direct is too close to tell. Taken at face value, the valence band is 0.05 eV lower at a point near k = (0.2, 0.2, 0) than at Γ.", "On 64 k-points, with the screening and the empty bands cut off at 100 eV, G₀W₀'s gap is an unconverged 4.54 eV between the two states that form the edges with the basis correction, but before the bands mix. Extrapolating the mesh, from 32 and 64 points, changes that by −0.01 eV. The DFT code's own correction for the incomplete basis, taken from two further runs on that finer mesh, one without it and one with it and with the program's own choice of bands and screening cutoff, changes it by +0.25 eV. The self-energy's off-diagonal terms, which let the bands mix, are from one more run on that mesh, and change the gap by −0.04 eV. The numerical error is about ±0.25 eV, mostly from the basis. The basis's share of that error isn't measured for this crystal, but is taken as 40% of the correction, and at least 0.25 eV. That of the mixing isn't estimated, and is left out.", "Where r²SCAN mixes Zn's filled 3d levels into the valence top, the off-diagonal terms can undo part of that and raise the top, though no second code has checked by how much.", "The weights Z, the gaps between the same states and any remark on the bands' order are for the states before they mix.", "The compact d levels of Zn converge very slowly with the basis in GW, so where they form a band edge, the gap rests on the DFT code's correction for that basis, and may be off by a few tenths of an eV. Its accuracy isn't established for Zn, where the error may be larger.", "Spin–orbit coupling changes r²SCAN's gap by under 0.02 eV.", "The quasiparticle equation is linearised, but for the off-diagonal terms' effect, which is the difference between its roots with and without them. The weights Z are from the runs without the basis correction.", "The DFT code gives the quasiparticle levels and their correction for the basis, and our own scripts extrapolate them in k-points and interpolate them onto a denser mesh of k-points."]}, "run_times": {"this_property": ["G₀W₀@r²SCAN quasiparticle energies with their ground state, 2 runs (8 atoms, 223 bands, 100 eV screening cutoff): 10 s (32 k-points) and 41 s (4×4×4 k-mesh) on 4 vCPUs.", "r²SCAN single point with band energies (8 atoms, 5×5×5 k-mesh, bands at 10 k-points): 3 s on 4 vCPUs (AMD EPYC 9R45).", "G₀W₀@r²SCAN quasiparticle energies without the basis correction, with their ground state (8 atoms, 4×4×4 k-mesh, 223 bands, 100 eV screening cutoff): 39 s on 4 vCPUs (Intel Xeon).", "G₀W₀@r²SCAN quasiparticle energies with the basis correction, with their ground state (8 atoms, 4×4×4 k-mesh, 157 bands, 101 eV screening cutoff): 48 s on 4 vCPUs (Intel Xeon).", "G₀W₀@r²SCAN quasiparticle energies with the basis correction and off-diagonal terms, with their ground state (8 atoms, 4×4×4 k-mesh, 157 bands, 101 eV screening cutoff): 36 s on 4 vCPUs (Intel Xeon).", "r²SCAN+SOC single point with band energies (8 atoms, 5×5×5 k-mesh, with a search for the band edges over many further k-points): 12 s on 4 vCPUs (Intel Xeon 6975P-C).", "Together these used 13 vCPU-minutes."]}}